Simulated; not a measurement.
{"formula": "CaAl2Si2O8", "space_group": "P-1", "property": "point defect", "of": {"defect": "Al on Ca's site", "site": ["Ca", "2i", 0.1892, 0.0816, 0.0767]}, "method": {"name": "r²SCAN supercell at one k-point, searched from several starting structures in PBEsol, relaxed in VASP, given its energies by single points in our DFT code, corrected for its size, and set against HSE06's band edges", "program": "VASP 6.6.1 for the supercells' structures, with our DFT code for their energies, our DFT code for the band edges and the permittivity, and pydefect 0.10.1 for the correction", "known_error": "This sort of defect wasn't checked systematically, but donors' levels deeper than 0.1 eV were 0.4 eV from measured ones on average, and anion vacancies' 0.6 eV; formation energies were 0.5 eV off for Schottky and Frenkel pairs, nearly all in halides, and a like calculation of neutral oxygen vacancies was 0.8 eV off. All those tests but the oxygen vacancies' had VASP's energies for the supercells, and not our DFT code's. The cells weren't relaxed again in our DFT code, which would usually change the energies only slightly. A capture's relaxation and emission peak are more sensitive to that."}, "notes": ["The remaining notes are on the crystal's structure and ground state.", "The gap in r²SCAN is typically 20 to 30% too narrow, by our tests."], "caution": "Some of these results are doubtful; see the notes after them.", "structure": {"cell": {"a": 8.149, "b": 8.765, "c": 9.474, "alpha": 89.68, "beta": 82.3, "gamma": 84.89}, "sites": [["Ca", "2i", 0.1892, 0.0816, 0.0767], ["Ca", "2i", 0.2677, 0.4224, 0.5], ["Al", "2i", 0.0238, 0.7778, 0.555], ["Al", "2i", 0.1114, 0.7278, 0.0475], ["Al", "2i", 0.3802, 0.4324, 0.8101], ["Al", "2i", 0.4997, 0.0598, 0.3112], ["Si", "2i", 0.0016, 0.4458, 0.2061], ["Si", "2i", 0.1064, 0.07, 0.706], ["Si", "2i", 0.4044, 0.7607, 0.4459], ["Si", "2i", 0.4762, 0.7462, 0.9544], ["O", "2i", 0.0066, 0.0651, 0.331], ["O", "2i", 0.0088, 0.7002, 0.8982], ["O", "2i", 0.026, 0.12, 0.8703], ["O", "2i", 0.0664, 0.3778, 0.3531], ["O", "2i", 0.089, 0.2071, 0.5901], ["O", "2i", 0.1337, 0.5592, 0.1377], ["O", "2i", 0.1828, 0.4658, 0.7539], ["O", "2i", 0.2282, 0.6983, 0.5108], ["O", "2i", 0.2924, 0.8255, 0.0217], ["O", "2i", 0.295, 0.0102, 0.7122], ["O", "2i", 0.3725, 0.9148, 0.3596], ["O", "2i", 0.3955, 0.2802, 0.9289], ["O", "2i", 0.4329, 0.1314, 0.1536], ["O", "2i", 0.4455, 0.5958, 0.8723], ["O", "2i", 0.4748, 0.2154, 0.4325], ["O", "2i", 0.4974, 0.3887, 0.6414]], "relaxed_in": "r²SCAN", "starting_structure": "a calculated one from the Materials Project"}, "values": {"host_band_gap_eV": 6.72, "stable_charges": [1, 0, -1], "transition_levels": [{"charges": "+1/0", "above_valence_band_eV": 5.1, "below_conduction_band_eV": 1.62}, {"charges": "0/-1", "above_valence_band_eV": 5.23, "below_conduction_band_eV": 1.49}], "formation_energy_with_fermi_level_at_valence_band_top_eV": {"+1": -1.16, "0": 3.94, "-1": 9.17}, "formation_energy_with_fermi_level_in_mid_gap_eV": 2.2, "growth_for_these_energies": {"favours_the_defect": "most", "chemical_potentials_from_elements_at_0_K_eV": {"Al": -1.5, "Ca": -2.96}, "in_equilibrium_with": ["elemental Si", "solid SiO₂ from the Materials Project", "solid Al₂SiO₅ from the Materials Project", "solid Ca₃Al₂Si₃O₁₂ from the Materials Project"]}, "opposite_growth": {"chemical_potentials_from_elements_at_0_K_eV": {"Al": -6.64, "Ca": -6.39}, "in_equilibrium_with": ["O₂ gas at 1000 K and 1 bar", "solid SiO₂ from the Materials Project", "solid Al₂SiO₅ from the Materials Project", "solid Ca₃Al₂Si₃O₁₂ from the Materials Project"], "adds_to_formation_energy_eV": 1.72}, "unpaired_electrons": {"+1": 0, "0": 1, "-1": 0}, "capture_of_a_carrier": {"charge_before": 0, "captures": "hole", "zero_phonon_line_eV": 5.1, "relaxation_energy_eV": 2.03, "mean_phonon_energy_meV": 60, "huang_rhys_factor": null, "classical_barrier_to_nonradiative_capture_eV": 1.17, "emission_peak_if_radiative_eV": 3.07, "emission_width_at_300_K_eV": 0.9}}, "ground_state": {"method": "r²SCAN", "program": "our DFT code", "energy_above_hull_meV_per_atom": 4, "magnetic_order": "none"}, "notes_on_the_results": {"notes": ["Charges from +1 to −1 were calculated, in a supercell of 104 atoms whose images lie 11.4 Å apart. There, at one mean-value k-point, away from Γ, VASP relaxed 13 defect structures with PBEsol, and then, with r²SCAN, the best at each charge that the defect held. A relaxation stops, often at its first step in the second functional, once it is predicted to gain under 4 meV more in the first or 8 meV in the second, and that gain is counted. One that runs out of steps may have up to 50 meV left. The size correction (after Kumagai and Oba) uses a static permittivity of 5.5 to 10.2 by axis. Of two sites it is on the one that is lowest at a charge of +1, by 0.31 eV in PBEsol. Its other charges were started only there, and on another site its levels may differ.", "Aligned by the mean electrostatic potential, HSE06's valence-band top lies 0.84 eV below r²SCAN's, and its conduction-band bottom 0.27 eV above r²SCAN's, whose gap is 5.61 eV with the supercell's settings. Unless it is said below, a deep level stays put while those edges move, so its depth changes by that edge's shift.", "The formation energies and levels are from single points in our DFT code with r²SCAN, at the same k-point, on the structures that VASP relaxed: the perfect cell's and the defect's at charges of +1, 0 and −1. The elements' energies are our DFT code's too, as the chemical potentials are. The structures, the spins, the orbitals that decide which states count and the relaxation that follows a capture are VASP's. So are r²SCAN's own gap and band edges above, and the energy by which the perfect crystal traps a carrier, which therefore compares only roughly with the energies here.", "At a charge of +1, it has 5 O at 1.92 to 2.02 Å, where Ca had 7 O at 2.28 to 2.77 Å (of which 2 O are now 3.14 to 3.64 Å away), and lies 0.7 Å off the site, and one Ca atom has moved 0.7 Å off its site. At a charge of 0, with one unpaired electron and 56% of the atoms' spin on one Al, it has 4 O at 1.91 to 2.62 Å, where Ca had 7 O at 2.28 to 2.77 Å (of which 3 O are now 2.90 to 3.35 Å away), and lies 0.7 Å off the site. At a charge of −1, it has 3 O at 1.99 to 2.83 Å, where Ca had 7 O at 2.28 to 2.77 Å (of which 4 O are now 2.96 to 3.13 Å away), and lies 0.4 Å off the site.", "These energies put the crystal 4 meV per atom above its competing phases of other formulas, which is within the functional's error, so it is taken as level with them, which narrows the chemical potentials' range or fixes them.", "At a charge of 0 the defect can capture a hole from the valence-band top, which frees 5.10 eV. The atoms then move, by 12.1 amu^½ Å in mass-weighted distance, and give 2.03 eV to phonons, so the emission peaks at 3.07 eV. Of that relaxation, 0.45 eV is the correction for the cell's size, mostly for the ions' polarisation beyond it. The motion and its forces are only those within the cell. By the forces that set off that motion, the phonons' mean energy is 60 meV, and so the Huang–Rhys factor is 34. That makes the band 0.82 eV wide at half its height in the cold, and 0.90 eV at 300 K. The two states' parabolas cross 1.2 eV up, which is the classical barrier to capture without light. Any error in HSE06's gap passes into these energies. Stiff modes rule the phonons' mean energy, and far softer ones the atoms' motion, so that Huang–Rhys factor can't be trusted. The hole is taken from its band's edge, though by this method it first traps itself in this crystal, by 1.08 eV, which would lower the zero-phonon line by as much. In our tests in GaN, this method's emission peaks were 0.15 to 0.9 eV too low.", "O₂ is taken as no richer than at 1000 K and 1 bar, and all else is at 0 K. With the Fermi level less than 1.16 eV above the valence-band top its energy is below zero, so it would form until it had pushed the Fermi level back.", "The charge 0 is stable by only 0.07 eV, which is within this method's error, so it may not be stable at all. Only the nearest neighbours are listed, so longer bonds may be left out. HSE06 often makes so wide a gap too narrow, by a few tenths of an eV or, in the widest, by over 2 eV, so levels may lie further from one edge or both than is given, and one just inside the true gap may be missed. The edges' error also passes into the formation energies of charged states, and of those with a shallow or localised carrier.", "Another form of this crystal is 4 meV per atom lower, so this one may be unstable to a distortion that this supercell can't hold."]}, "run_times": {"this_property": ["Our DFT code, r²SCAN single point (52 atoms, 16 k-points): 9 s on 16 vCPUs (AMD EPYC).", "Our DFT code, HSE06 single point (52 atoms, 12 k-points): 2.5 min on 32 vCPUs (AMD EPYC).", "Our DFT code, r²SCAN single point with band energies (52 atoms, 36 k-points, bands at 4 k-points): 17 s on 16 vCPUs (AMD EPYC).", "Our DFT code, r²SCAN DFPT Γ-point phonons, permittivity and Born charges with their ground state (52 atoms, 16 k-points, further k-points of its own for the field's response): 9 s on one H100 GPU.", "pydefect, finite-size charge corrections, 13 runs: 2 to 3 s each on 4 vCPUs, summing to 30 s.", "Our DFT code, r²SCAN single point, 4 runs (104 atoms, 1 k-point): from 20 s to 69 s (spin-polarised) on 4 vCPUs (Intel Xeon), summing to 2.5 min.", "Its runs, timed or not, include those on the perfect crystal, and any on an element, but not those behind its hull of competing phases."]}}